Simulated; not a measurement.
{"material": "amorphous SiO₂/largely crystalline HfO₂ with an oxide layer of 75% Th and 25% Ge", "family": "dipole layers between amorphous silica and largely crystalline hafnia", "design": {"dopant": "Ge", "codopant": "Th", "share": 75}, "added_cations_1e14_per_cm2": {"Ge": 1.81, "Th": 5.44}, "method": "Learned potentials made this structure. NEP89 quenched the two films, and PET-MAD relaxed them, and then, with every mass set to 25 u, melted the middle of the stack at 5000 K, held it at 3200 K for 4.5 ps, cooled it to 1400 K in 9 ps and then to 100 K, and relaxed it. r²SCAN at 500 eV (PAW, Γ point, dipole correction) then relaxed it for up to 12 steps, towards 0.12 eV/Å. Atoms tagged 0 stayed where the potentials put them, and those tagged 2 moved as one body. The undoped stacks' and crystalline oxides' values were calculated beforehand in the DFT code, with the same PAW files. A threshold shift is the vacuum step of a blank, which is the same stack with a layer of HfO₂, less this stack's.", "check_against_measurements": "This method missed its check: for six elements, differences between mean shifts were 0.32 V off, where 0.25 was allowed and predicting no change gives 0.44. That supports a large change's direction, and not its size. The other quantities are unchecked. No measured shift was compared for Ge. No measured shift was compared for Th.", "limits": "There is no silicon channel, gate metal or fixed charge, and the layer was put at the interface by hand. The potentials have no explicit long-range electrostatics. PET-MAD's energies favour large dipoles more than r²SCAN's do, so it probably exaggerates differences between layers. The slab's free faces can set its gap. The melt's height is fixed by an assumed volume for each oxide, which the added thickness mostly repeats.", "note": "This is one small glass. Its step scatters from glass to glass by 0.6 to 1.2 V, depending on the layer, so only the mean of many is a prediction. A state's shares are as the DFT code divides it among the atoms, and another division would give other shares.", "zero_of_the_shifts": "The blank only adds HfO₂ to HfO₂, which should shift nothing, yet its vacuum step lies 0.26 ± 0.05 V from that of the stack with no layer, for an unknown cause. So the zero of these shifts is unsure by about that much, and those from the blank were mostly more negative than the measured ones.", "threshold_shift_of_all_cells_V": {"mean": -0.305, "standard_error": 0.062, "cells": 126, "mean_from_the_stack_with_no_layer": -0.036}, "r2SCAN": {"vacuum_step_hafnia_less_silica_eV": -1.261, "slab_gap_eV": 4.495, "highest_filled_state_shares": {"Si": 0.01, "O": 0.91, "Hf": 0.01, "Th": 0.07, "Ge": 0.01}, "lowest_empty_state_shares": {"Si": 0.0, "O": 0.4, "Hf": 0.6, "Th": 0.0, "Ge": 0.0}, "threshold_shift_V": -0.219, "largest_force_left_eV_per_angstrom": 0.061, "dopants": {"Ge": {"effective_coordination_number": 3.96, "oxygen_bond_angstrom": 1.766, "share_of_its_oxygens_on_Si": 0.12, "share_of_its_oxygens_on_Hf": 0.38}, "Th": {"effective_coordination_number": 6.35, "oxygen_bond_angstrom": 2.376, "share_of_its_oxygens_on_Si": 0.38, "share_of_its_oxygens_on_Hf": 0.48}}, "Si_O_Si_bridges": 42, "oxygens_on_one_Si": 12, "O_O_bonds": 0}, "structure_from_the_learned_potentials": {"cell_angstrom": [10.5, 10.5, 30.0], "elements": "Si O Si O O O O O O Si O O Si O O O Si O O O Si O O O Si O O O O O Si O Si Si Si Si Si Si O O O O O Si Si O O O Si O O Si O Si Si O O Si O Si O O O O Si O O O O O Si O O Hf O O O O O O O O Hf Hf O Hf O O Hf O O O O O O O O O Hf Hf Hf Hf Hf Hf Hf O Hf O O O O O Hf Hf Hf Hf O O O Hf O O O Hf O O O Hf O O O O O Hf Hf O O O O Hf O Hf O O O Th O O O O O O Th O Ge Th Ge O Th O O O O Th O O O Th", "tags": "001010011000010001111111000001010000111000110110110101100110010001101110211221221112112121212112221212111221111211212211222211222212122112121221111111111111111111111111", "positions_angstrom": [[4.132, 8.754, 6.089], [2.688, 8.373, 5.387], [6.874, 9.885, 13.229], [7.721, 10.191, 6.45], [4.329, 2.558, 12.824], [3.812, 10.216, 6.697], [1.936, 1.716, 6.207], [3.972, 3.126, 10.201], [5.544, 0.307, 13.027], [5.612, 3.394, 6.801], [0.353, 2.418, 8.297], [10.269, 0.332, 6.803], [8.254, 7.881, 8.624], [9.534, 3.013, 10.453], [8.756, 3.938, 8.059], [3.432, 5.638, 8.507], [9.342, 2.672, 8.89], [1.533, 1.905, 10.547], [5.332, 6.787, 11.448], [7.976, 8.712, 20.928], [3.814, 7.32, 11.738], [9.001, 4.46, 13.65], [6.651, 4.071, 10.896], [1.323, 6.159, 9.978], [0.407, 1.832, 6.759], [3.043, 1.366, 8.477], [9.001, 9.326, 8.607], [4.945, 4.82, 6.377], [0.233, 7.231, 5.708], [2.704, 6.194, 12.175], [9.237, 6.753, 6.147], [3.316, 7.803, 10.227], [8.638, 3.799, 6.432], [2.546, 6.866, 9.132], [3.883, 5.871, 6.952], [1.753, 7.31, 6.234], [1.278, 5.73, 11.544], [6.896, 7.25, 11.463], [3.681, 0.672, 11.035], [9.83, 2.774, 5.932], [2.514, 5.866, 6.057], [5.71, 3.415, 8.405], [2.497, 7.424, 15.499], [4.741, 3.356, 14.184], [7.04, 8.724, 6.231], [6.024, 1.739, 10.873], [6.857, 8.69, 12.177], [8.46, 1.379, 8.413], [5.622, 3.217, 10.034], [4.192, 2.541, 15.473], [4.424, 7.41, 6.977], [9.148, 6.009, 13.179], [5.634, 8.903, 5.427], [6.318, 8.618, 16.117], [0.454, 2.744, 11.352], [9.16, 6.843, 7.77], [8.917, 5.226, 5.719], [3.041, 1.793, 10.02], [8.173, 0.28, 12.914], [3.354, 1.25, 6.908], [6.888, 8.104, 7.752], [10.206, 1.918, 12.486], [7.098, 3.296, 6.136], [4.581, 2.198, 6.397], [8.854, 0.055, 7.563], [4.211, 4.854, 14.399], [7.781, 6.259, 12.357], [1.863, 7.658, 7.854], [10.466, 6.337, 12.269], [7.722, 7.387, 10.06], [4.851, 1.282, 11.961], [8.114, 7.74, 5.484], [9.226, 1.563, 24.559], [4.109, 10.069, 20.528], [10.413, 9.224, 16.154], [6.417, 1.561, 24.609], [9.226, 5.066, 24.556], [8.074, 4.953, 20.994], [1.487, 3.312, 22.797], [3.982, 8.562, 24.56], [1.917, 1.469, 17.148], [1.932, 4.417, 16.657], [9.396, 7.457, 16.301], [0.021, 10.31, 24.185], [3.532, 2.705, 18.722], [4.095, 3.499, 20.429], [3.977, 1.568, 24.555], [5.802, 0.248, 19.69], [7.854, 1.563, 23.086], [7.592, 6.859, 19.195], [4.018, 6.811, 22.6], [6.389, 3.356, 14.193], [9.232, 8.564, 24.559], [0.586, 10.383, 18.876], [7.666, 8.203, 16.984], [3.974, 5.066, 24.56], [6.416, 5.061, 24.61], [4.012, 3.319, 22.6], [6.846, 4.916, 19.188], [5.271, 6.812, 24.186], [6.875, 8.827, 19.076], [2.605, 5.064, 23.084], [7.177, 1.615, 19.166], [9.164, 6.884, 20.537], [3.662, 6.823, 20.313], [6.737, 3.313, 22.796], [0.024, 6.812, 24.181], [6.0, 3.084, 19.962], [10.238, 5.362, 19.782], [8.247, 1.658, 20.917], [10.176, 3.222, 16.657], [9.263, 3.311, 22.602], [9.638, 3.303, 20.494], [1.714, 1.537, 19.268], [7.854, 5.063, 23.085], [0.206, 4.9, 17.843], [9.266, 10.311, 22.602], [1.167, 5.063, 24.607], [3.189, 10.367, 18.77], [9.689, 10.206, 20.416], [1.166, 1.561, 24.613], [6.423, 8.564, 24.611], [6.74, 10.312, 22.794], [5.266, 3.313, 24.183], [5.684, 9.512, 17.33], [3.071, 1.52, 20.932], [6.742, 6.814, 22.799], [5.274, 10.311, 24.184], [1.49, 10.313, 22.797], [4.016, 10.309, 22.603], [10.447, 8.335, 20.262], [9.266, 6.814, 22.599], [0.468, 6.935, 17.497], [2.609, 8.564, 23.086], [2.603, 1.563, 23.086], [0.235, 1.517, 20.766], [2.773, 5.04, 20.932], [1.493, 6.814, 22.792], [8.981, 5.486, 16.909], [0.017, 3.311, 24.186], [8.37, 3.383, 18.808], [7.858, 8.563, 23.087], [1.173, 8.561, 24.609], [2.777, 8.574, 20.968], [3.826, 8.39, 12.976], [10.274, 0.399, 14.28], [3.125, 7.02, 18.392], [8.642, 1.961, 14.762], [3.264, 9.88, 15.702], [6.604, 1.877, 17.243], [5.07, 5.389, 19.958], [6.826, 9.419, 14.795], [7.906, 3.523, 16.105], [1.239, 2.049, 14.612], [2.762, 8.773, 14.368], [1.748, 8.856, 17.547], [1.331, 2.792, 16.144], [1.339, 9.486, 13.656], [7.909, 2.747, 12.551], [1.124, 4.134, 11.741], [5.408, 7.365, 15.765], [5.172, 8.299, 20.076], [8.288, 10.341, 18.912], [3.979, 5.795, 16.364], [0.717, 3.279, 19.091], [9.214, 7.041, 14.421], [6.121, 4.826, 17.316], [4.355, 1.049, 17.026]]}, "structure_after_r2SCAN": {"cell_angstrom": [10.5, 10.5, 30.0], "elements": "Si O Si O O O O O O Si O O Si O O O Si O O O Si O O O Si O O O O O Si O Si Si Si Si Si Si O O O O O Si Si O O O Si O O Si O Si Si O O Si O Si O O O O Si O O O O O Si O O Hf O O O O O O O O Hf Hf O Hf O O Hf O O O O O O O O O Hf Hf Hf Hf Hf Hf Hf O Hf O O O O O Hf Hf Hf Hf O O O Hf O O O Hf O O O Hf O O O O O Hf Hf O O O O Hf O Hf O O O Th O O O O O O Th O Ge Th Ge O Th O O O O Th O O O Th", "tags": "001010011000010001111111000001010000111000110110110101100110010001101110211221221112112121212112221212111221111211212211222211222212122112121221111111111111111111111111", "positions_angstrom": [[4.132, 8.754, 6.089], [2.688, 8.373, 5.387], [6.99, 9.876, 13.128], [7.721, 10.191, 6.45], [4.448, 2.54, 12.766], [3.812, 10.216, 6.697], [1.936, 1.716, 6.207], [3.991, 3.11, 10.203], [5.639, 0.276, 12.954], [5.612, 3.394, 6.801], [0.353, 2.418, 8.297], [10.269, 0.332, 6.803], [8.254, 7.881, 8.624], [9.577, 3.042, 10.438], [8.756, 3.938, 8.059], [3.432, 5.638, 8.507], [9.342, 2.672, 8.89], [1.552, 1.877, 10.522], [5.37, 6.738, 11.366], [8.292, 8.801, 20.765], [3.872, 7.311, 11.687], [9.061, 4.45, 13.668], [6.694, 4.005, 10.872], [1.321, 6.173, 9.964], [0.407, 1.832, 6.759], [3.043, 1.366, 8.477], [9.001, 9.326, 8.607], [4.945, 4.82, 6.377], [0.233, 7.231, 5.708], [2.73, 6.226, 12.144], [9.237, 6.753, 6.147], [3.35, 7.804, 10.19], [8.638, 3.799, 6.432], [2.546, 6.866, 9.132], [3.883, 5.871, 6.952], [1.753, 7.31, 6.234], [1.314, 5.734, 11.523], [6.929, 7.183, 11.44], [3.701, 0.643, 11.024], [9.83, 2.774, 5.932], [2.514, 5.866, 6.057], [5.71, 3.415, 8.405], [2.704, 7.457, 15.4], [4.871, 3.43, 14.067], [7.04, 8.724, 6.231], [6.042, 1.675, 10.768], [6.923, 8.614, 12.169], [8.46, 1.379, 8.413], [5.639, 3.178, 10.017], [4.272, 2.736, 15.405], [4.424, 7.41, 6.977], [9.177, 5.982, 13.147], [5.634, 8.903, 5.427], [6.514, 8.671, 16.012], [0.507, 2.754, 11.322], [9.16, 6.843, 7.77], [8.917, 5.226, 5.719], [3.066, 1.776, 10.02], [8.261, 0.272, 12.732], [3.354, 1.25, 6.908], [6.888, 8.104, 7.752], [10.255, 1.93, 12.444], [7.098, 3.296, 6.136], [4.581, 2.198, 6.397], [8.854, 0.055, 7.563], [4.433, 4.966, 14.174], [7.805, 6.171, 12.32], [1.863, 7.658, 7.854], [10.487, 6.306, 12.238], [7.759, 7.351, 10.049], [4.909, 1.242, 11.904], [8.114, 7.74, 5.484], [9.551, 1.643, 24.382], [4.37, 10.149, 20.349], [10.589, 9.243, 16.06], [6.742, 1.641, 24.432], [9.552, 5.145, 24.38], [8.37, 5.025, 20.817], [1.812, 3.392, 22.621], [4.307, 8.642, 24.383], [2.152, 1.567, 17.0], [2.14, 4.484, 16.446], [9.565, 7.481, 16.194], [0.346, 10.39, 24.009], [3.813, 2.789, 18.561], [4.389, 3.58, 20.259], [4.302, 1.648, 24.378], [6.07, 0.327, 19.557], [8.179, 1.642, 22.909], [7.858, 6.943, 19.058], [4.343, 6.891, 22.424], [6.511, 3.332, 14.121], [9.558, 8.644, 24.383], [0.821, 10.514, 18.7], [7.863, 8.267, 16.884], [4.299, 5.145, 24.384], [6.741, 5.141, 24.434], [4.337, 3.399, 22.423], [7.122, 5.002, 19.006], [5.596, 6.892, 24.009], [7.14, 8.916, 18.923], [2.931, 5.143, 22.907], [7.428, 1.695, 19.012], [9.452, 6.961, 20.353], [3.954, 6.898, 20.136], [7.062, 3.392, 22.62], [0.349, 6.892, 24.005], [6.292, 3.176, 19.829], [10.517, 5.437, 19.611], [8.534, 1.722, 20.747], [10.407, 3.267, 16.471], [9.588, 3.391, 22.426], [9.906, 3.385, 20.316], [1.975, 1.636, 19.109], [8.179, 5.142, 22.909], [0.43, 4.941, 17.661], [9.591, 10.391, 22.425], [1.492, 5.143, 24.43], [3.428, 10.451, 18.605], [9.954, 10.306, 20.226], [1.492, 1.641, 24.436], [6.748, 8.644, 24.435], [7.065, 10.391, 22.617], [5.591, 3.392, 24.007], [5.888, 9.578, 17.212], [3.362, 1.604, 20.767], [7.067, 6.894, 22.622], [5.599, 10.39, 24.007], [1.815, 10.393, 22.621], [4.342, 10.389, 22.426], [10.71, 8.405, 19.929], [9.592, 6.894, 22.423], [0.688, 6.954, 17.311], [2.934, 8.643, 22.909], [2.928, 1.643, 22.91], [0.518, 1.604, 20.62], [3.071, 5.121, 20.77], [1.818, 6.894, 22.615], [9.16, 5.537, 16.819], [0.342, 3.391, 24.009], [8.637, 3.439, 18.63], [8.184, 8.642, 22.91], [1.498, 8.641, 24.432], [3.05, 8.645, 20.792], [3.97, 8.397, 12.894], [10.394, 0.396, 14.205], [3.369, 7.06, 18.231], [8.748, 1.91, 14.661], [3.48, 9.927, 15.593], [6.791, 1.934, 17.11], [5.355, 5.471, 19.776], [7.032, 9.503, 14.715], [8.112, 3.564, 15.963], [1.417, 2.029, 14.455], [2.937, 8.821, 14.287], [1.914, 8.871, 17.478], [1.566, 2.843, 15.946], [1.511, 9.516, 13.578], [7.969, 2.69, 12.479], [1.204, 4.132, 11.697], [5.629, 7.411, 15.644], [5.445, 8.376, 19.917], [8.545, 10.435, 18.736], [4.187, 5.816, 16.207], [0.97, 3.354, 18.919], [9.239, 7.075, 14.336], [6.369, 4.866, 17.154], [4.574, 1.12, 16.87]]}, "run_times": ["melt and quench of 2 cells with the learned potential PET-MAD, 64 runs (168 atoms): 3,576 to 6,918 s each on 4 vCPUs (AMD EPYC, Intel Xeon).", "r²SCAN relaxation, 127 runs (168 atoms): 183 to 1,219 s each on 16 vCPUs (AMD EPYC, Intel Xeon).", "HSE06 single point, 4 runs (168 atoms): 518 to 1,259 s each on 16 vCPUs (AMD EPYC, Intel Xeon)."]}